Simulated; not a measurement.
{"formula": "NiV2O6·4H2O", "space_group": "C2/c", "property": "infrared spectrum", "method": {"name": "r²SCAN+U (U = 2.4 eV on Ni and 1 eV on V), from the harmonic vibrations at Γ and the Born charges, with those charges from Berry phases, and with the electronic permittivity in HSE06", "program": "dft", "known_error": "In our tests of r²SCAN on 200 measured infrared and Raman lines of 41 crystals, half of the frequencies were within 1.6% and nine in ten within 7%, soft ones worst, but no intensity was compared with a measurement; none of those tests was on a magnet."}, "notes": ["In our tests HSE06's electronic permittivity was 5% below the measured one in MnO, and 7 to 25% below PBEsol+U's in four oxides.", "By symmetry, the optical modes are 30Ag + 30Bg, seen in Raman spectra alone; and 32Au + 31Bu, seen in infrared spectra alone.", "Only a few kinds of bond are examined in naming a mode's motion, so it may also stretch others.", "The lines are at their harmonic, transverse frequencies. Stability away from Γ wasn't calculated. Intensities are areas, averaged over directions and for a mole of the formula as it's written. A relative one has the largest as 100, and is null where symmetry forbids the line. Brackets give the direction of the field that is absorbed. Only the main shares of the kinetic energy are given.", "Harmonic stretches of bonds to H lie several per cent above the real ones.", "The remaining notes are on the crystal's structure and ground state.", "In our tests on oxides of divalent Mn or Ni, the gap in r²SCAN with a U was mostly too narrow, by up to 1.8 eV.", "r²SCAN+U can choose the wrong magnetic order, or give one to a crystal that really has none."], "caution": "Some of these results are doubtful; see the notes after them.", "structure": {"cell": {"a": 13.422, "b": 9.599, "c": 6.849, "beta": 112.04}, "sites": [["Ni", "4c", 0.25, 0.25, 0], ["V", "8f", 0.1046, 0.0315, 0.1941], ["O", "8f", 0.059, 0.0477, 0.4257], ["O", "8f", 0.1153, 0.3337, 0.7884], ["O", "8f", 0.1269, 0.3954, 0.4157], ["O", "8f", 0.1563, 0.1833, 0.1704], ["O", "8f", 0.2083, 0.0714, 0.8234], ["H", "8f", 0.1018, 0.4296, 0.8197], ["H", "8f", 0.1131, 0.3376, 0.6433], ["H", "8f", 0.1345, 0.326, 0.3177], ["H", "8f", 0.199, 0.43, 0.4939]], "relaxed_in": "r²SCAN+U (U = 2.4 eV on Ni and 1 eV on V)", "starting_structure": "a calculated one from the Materials Project"}, "values": {"infrared_active_lines": 63, "strongest_line_cm-1": 3441, "its_intensity_km_per_mol": 3679, "total_intensity_km_per_mol": 20098, "highest_polar_longitudinal_frequency_cm-1": 3646, "lines": [{"frequency_cm-1": 58, "symmetry": "Bg", "relative_intensity": null, "raman_active": true, "kinetic_energy": "O 87%", "motion": "shifts H₂O groups"}, {"frequency_cm-1": 72, "symmetry": "Bu (⊥ b)", "relative_intensity": 0, "raman_active": false, "kinetic_energy": "O 69%", "motion": "shifts H₂O groups"}, {"frequency_cm-1": 79, "symmetry": "Au (∥ b)", "relative_intensity": 0, "raman_active": false, "kinetic_energy": "O 58%, Ni 28%"}, {"frequency_cm-1": 93, "symmetry": "Bg", "relative_intensity": null, "raman_active": true, "kinetic_energy": "O 63%, V 34%"}, {"frequency_cm-1": 94, "symmetry": "Au (∥ b)", "relative_intensity": 0, "raman_active": false, "kinetic_energy": "O 65%, Ni 27%", "motion": "shifts H₂O groups"}, {"frequency_cm-1": 96, "symmetry": "Ag", "relative_intensity": null, "raman_active": true, "kinetic_energy": "O 88%", "motion": "shifts H₂O groups"}, {"frequency_cm-1": 113, "symmetry": "Bg", "relative_intensity": null, "raman_active": true, "kinetic_energy": "O 85%", "motion": "shifts H₂O groups"}, {"frequency_cm-1": 116, "symmetry": "Ag", "relative_intensity": null, "raman_active": true, "kinetic_energy": "O 84%", "motion": "shifts H₂O groups"}, {"frequency_cm-1": 120, "symmetry": "Bu (⊥ b)", "relative_intensity": 0, "raman_active": false, "kinetic_energy": "O 71%, V 18%", "motion": "shifts H₂O groups"}, {"frequency_cm-1": 137, "symmetry": "Au (∥ b)", "relative_intensity": 0, "raman_active": false, "kinetic_energy": "O 68%, Ni 20%", "motion": "shifts H₂O groups"}, {"frequency_cm-1": 140, "symmetry": "Bu (⊥ b)", "relative_intensity": 0, "raman_active": false, "kinetic_energy": "O 52%, Ni 31%"}, {"frequency_cm-1": 154, "symmetry": "Bu (⊥ b)", "relative_intensity": 0, "raman_active": false, "kinetic_energy": "O 59%, Ni 21%"}, {"frequency_cm-1": 155, "symmetry": "Ag", "relative_intensity": null, "raman_active": true, "kinetic_energy": "O 70%, V 16%", "motion": "shifts H₂O groups"}, {"frequency_cm-1": 160, "symmetry": "Bg", "relative_intensity": null, "raman_active": true, "kinetic_energy": "O 78%, H 21%", "motion": "shifts H₂O groups"}, {"frequency_cm-1": 160, "symmetry": "Au (∥ b)", "relative_intensity": 0, "raman_active": false, "kinetic_energy": "O 68%, Ni 18%", "motion": "shifts H₂O groups"}, {"frequency_cm-1": 168, "symmetry": "Au (∥ b)", "relative_intensity": 0, "raman_active": false, "kinetic_energy": "O 50%, Ni 24%, V 18%"}, {"frequency_cm-1": 171, "symmetry": "Bu (⊥ b)", "relative_intensity": 0, "raman_active": false, "kinetic_energy": "O 62%, V 19%, Ni 17%"}, {"frequency_cm-1": 174, "symmetry": "Ag", "relative_intensity": null, "raman_active": true, "kinetic_energy": "O 69%, V 25%"}, {"frequency_cm-1": 181, "symmetry": "Bu (⊥ b)", "relative_intensity": 1, "raman_active": false, "kinetic_energy": "O 50%, Ni 37%"}, {"frequency_cm-1": 186, "symmetry": "Ag", "relative_intensity": null, "raman_active": true, "kinetic_energy": "V 50%, O 49%"}, {"frequency_cm-1": 191, "symmetry": "Au (∥ b)", "relative_intensity": 3, "raman_active": false, "kinetic_energy": "Ni 57%, O 37%"}, {"frequency_cm-1": 193, "symmetry": "Bg", "relative_intensity": null, "raman_active": true, "kinetic_energy": "O 91%"}, {"frequency_cm-1": 206, "symmetry": "Bu (⊥ b)", "relative_intensity": 2, "raman_active": false, "kinetic_energy": "O 49%, Ni 25%, V 17%"}, {"frequency_cm-1": 207, "symmetry": "Bg", "relative_intensity": null, "raman_active": true, "kinetic_energy": "O 64%, V 33%"}, {"frequency_cm-1": 221, "symmetry": "Ag", "relative_intensity": null, "raman_active": true, "kinetic_energy": "O 74%, V 22%"}, {"frequency_cm-1": 224, "symmetry": "Ag", "relative_intensity": null, "raman_active": true, "kinetic_energy": "O 89%"}, {"frequency_cm-1": 228, "symmetry": "Bu (⊥ b)", "relative_intensity": 2, "raman_active": false, "kinetic_energy": "Ni 50%, O 42%"}, {"frequency_cm-1": 235, "symmetry": "Au (∥ b)", "relative_intensity": 0, "raman_active": false, "kinetic_energy": "O 57%, V 22%, Ni 17%"}, {"frequency_cm-1": 239, "symmetry": "Bg", "relative_intensity": null, "raman_active": true, "kinetic_energy": "O 90%"}, {"frequency_cm-1": 243, "symmetry": "Bu (⊥ b)", "relative_intensity": 2, "raman_active": false, "kinetic_energy": "O 74%", "motion": "shifts H₂O groups"}, {"frequency_cm-1": 243, "symmetry": "Au (∥ b)", "relative_intensity": 2, "raman_active": false, "kinetic_energy": "O 79%"}, {"frequency_cm-1": 246, "symmetry": "Bg", "relative_intensity": null, "raman_active": true, "kinetic_energy": "O 74%, V 19%"}, {"frequency_cm-1": 250, "symmetry": "Au (∥ b)", "relative_intensity": 2, "raman_active": false, "kinetic_energy": "O 60%, Ni 25%"}, {"frequency_cm-1": 252, "symmetry": "Ag", "relative_intensity": null, "raman_active": true, "kinetic_energy": "O 64%, V 34%"}, {"frequency_cm-1": 265, "symmetry": "Bg", "relative_intensity": null, "raman_active": true, "kinetic_energy": "O 94%"}, {"frequency_cm-1": 267, "symmetry": "Bu (⊥ b)", "relative_intensity": 1, "raman_active": false, "kinetic_energy": "O 82%", "motion": "shifts H₂O groups"}, {"frequency_cm-1": 279, "symmetry": "Au (∥ b)", "relative_intensity": 0, "raman_active": false, "kinetic_energy": "O 85%", "motion": "shifts H₂O groups"}, {"frequency_cm-1": 281, "symmetry": "Ag", "relative_intensity": null, "raman_active": true, "kinetic_energy": "O 81%"}, {"frequency_cm-1": 283, "symmetry": "Ag", "relative_intensity": null, "raman_active": true, "kinetic_energy": "O 79%, V 15%"}, {"frequency_cm-1": 288, "symmetry": "Bu (⊥ b)", "relative_intensity": 0, "raman_active": false, "kinetic_energy": "O 66%, V 20%"}, {"frequency_cm-1": 291, "symmetry": "Au (∥ b)", "relative_intensity": 0, "raman_active": false, "kinetic_energy": "O 90%", "motion": "shifts H₂O groups"}, {"frequency_cm-1": 303, "symmetry": "Bg", "relative_intensity": null, "raman_active": true, "kinetic_energy": "O 81%"}, {"frequency_cm-1": 306, "symmetry": "Bg", "relative_intensity": null, "raman_active": true, "kinetic_energy": "O 76%, V 19%"}, {"frequency_cm-1": 307, "symmetry": "Bu (⊥ b)", "relative_intensity": 23, "raman_active": false, "kinetic_energy": "O 74%, V 17%"}, {"frequency_cm-1": 308, "symmetry": "Ag", "relative_intensity": null, "raman_active": true, "kinetic_energy": "O 85%"}, {"frequency_cm-1": 312, "symmetry": "Au (∥ b)", "relative_intensity": 0, "raman_active": false, "kinetic_energy": "O 75%"}, {"frequency_cm-1": 348, "symmetry": "Au (∥ b)", "relative_intensity": 0, "raman_active": false, "kinetic_energy": "O 60%, V 36%"}, {"frequency_cm-1": 355, "symmetry": "Bu (⊥ b)", "relative_intensity": 0, "raman_active": false, "kinetic_energy": "O 93%"}, {"frequency_cm-1": 367, "symmetry": "Ag", "relative_intensity": null, "raman_active": true, "kinetic_energy": "O 66%, H 32%"}, {"frequency_cm-1": 374, "symmetry": "Bg", "relative_intensity": null, "raman_active": true, "kinetic_energy": "O 84%", "motion": "shifts H₂O groups"}, {"frequency_cm-1": 377, "symmetry": "Bu (⊥ b)", "relative_intensity": 4, "raman_active": false, "kinetic_energy": "H 61%, O 31%", "motion": "turns H₂O groups"}, {"frequency_cm-1": 385, "symmetry": "Bg", "relative_intensity": null, "raman_active": true, "kinetic_energy": "H 52%, O 31%, V 16%", "motion": "turns H₂O groups"}, {"frequency_cm-1": 399, "symmetry": "Ag", "relative_intensity": null, "raman_active": true, "kinetic_energy": "H 63%, O 32%", "motion": "turns H₂O groups"}, {"frequency_cm-1": 405, "symmetry": "Ag", "relative_intensity": null, "raman_active": true, "kinetic_energy": "O 92%"}, {"frequency_cm-1": 415, "symmetry": "Bu (⊥ b)", "relative_intensity": 2, "raman_active": false, "kinetic_energy": "O 90%"}, {"frequency_cm-1": 424, "symmetry": "Au (∥ b)", "relative_intensity": 0, "raman_active": false, "kinetic_energy": "O 74%, V 23%"}, {"frequency_cm-1": 440, "symmetry": "Bu (⊥ b)", "relative_intensity": 0, "raman_active": false, "kinetic_energy": "O 57%, Ni 30%", "motion": "shifts H₂O groups"}, {"frequency_cm-1": 443, "symmetry": "Au (∥ b)", "relative_intensity": 0, "raman_active": false, "kinetic_energy": "O 52%, H 39%"}, {"frequency_cm-1": 444, "symmetry": "Bg", "relative_intensity": null, "raman_active": true, "kinetic_energy": "O 64%, H 25%"}, {"frequency_cm-1": 450, "symmetry": "Au (∥ b)", "relative_intensity": 0, "raman_active": false, "kinetic_energy": "O 59%, Ni 22%, H 17%", "motion": "shifts H₂O groups"}, {"frequency_cm-1": 453, "symmetry": "Ag", "relative_intensity": null, "raman_active": true, "kinetic_energy": "O 61%, V 34%"}, {"frequency_cm-1": 454, "symmetry": "Bg", "relative_intensity": null, "raman_active": true, "kinetic_energy": "O 98%"}, {"frequency_cm-1": 467, "symmetry": "Au (∥ b)", "relative_intensity": 0, "raman_active": false, "kinetic_energy": "O 50%, H 48%"}, {"frequency_cm-1": 475, "symmetry": "Bu (⊥ b)", "relative_intensity": 0, "raman_active": false, "kinetic_energy": "H 81%, O 18%", "motion": "turns H₂O groups"}, {"frequency_cm-1": 479, "symmetry": "Bg", "relative_intensity": null, "raman_active": true, "kinetic_energy": "V 71%, O 24%", "motion": "stretches V–O"}, {"frequency_cm-1": 490, "symmetry": "Au (∥ b)", "relative_intensity": 2, "raman_active": false, "kinetic_energy": "V 55%, O 40%"}, {"frequency_cm-1": 504, "symmetry": "Bu (⊥ b)", "relative_intensity": 80, "raman_active": false, "kinetic_energy": "O 81%, V 19%", "motion": "stretches V–O"}, {"frequency_cm-1": 509, "symmetry": "Bg", "relative_intensity": null, "raman_active": true, "kinetic_energy": "H 86%", "motion": "turns H₂O groups"}, {"frequency_cm-1": 519, "symmetry": "Ag", "relative_intensity": null, "raman_active": true, "kinetic_energy": "H 83%, O 17%", "motion": "turns H₂O groups"}, {"frequency_cm-1": 529, "symmetry": "Au (∥ b)", "relative_intensity": 0, "raman_active": false, "kinetic_energy": "H 86%", "motion": "turns H₂O groups"}, {"frequency_cm-1": 537, "symmetry": "Bg", "relative_intensity": null, "raman_active": true, "kinetic_energy": "H 89%", "motion": "turns H₂O groups"}, {"frequency_cm-1": 542, "symmetry": "Ag", "relative_intensity": null, "raman_active": true, "kinetic_energy": "O 98%"}, {"frequency_cm-1": 582, "symmetry": "Bu (⊥ b)", "relative_intensity": 19, "raman_active": false, "kinetic_energy": "O 70%, V 27%"}, {"frequency_cm-1": 606, "symmetry": "Au (∥ b)", "relative_intensity": 9, "raman_active": false, "kinetic_energy": "H 77%, O 19%", "motion": "turns H₂O groups"}, {"frequency_cm-1": 681, "symmetry": "Bu (⊥ b)", "relative_intensity": 9, "raman_active": false, "kinetic_energy": "H 92%", "motion": "turns H₂O groups"}, {"frequency_cm-1": 684, "symmetry": "Ag", "relative_intensity": null, "raman_active": true, "kinetic_energy": "H 91%", "motion": "turns H₂O groups"}, {"frequency_cm-1": 706, "symmetry": "Bu (⊥ b)", "relative_intensity": 3, "raman_active": false, "kinetic_energy": "H 94%", "motion": "turns H₂O groups"}, {"frequency_cm-1": 719, "symmetry": "Bg", "relative_intensity": null, "raman_active": true, "kinetic_energy": "O 83%", "motion": "stretches V–O"}, {"frequency_cm-1": 721, "symmetry": "Ag", "relative_intensity": null, "raman_active": true, "kinetic_energy": "O 91%", "motion": "stretches V–O"}, {"frequency_cm-1": 730, "symmetry": "Ag", "relative_intensity": null, "raman_active": true, "kinetic_energy": "H 89%", "motion": "turns H₂O groups"}, {"frequency_cm-1": 743, "symmetry": "Au (∥ b)", "relative_intensity": 0, "raman_active": false, "kinetic_energy": "O 85%", "motion": "stretches V–O"}, {"frequency_cm-1": 763, "symmetry": "Au (∥ b)", "relative_intensity": 10, "raman_active": false, "kinetic_energy": "H 93%", "motion": "turns H₂O groups"}, {"frequency_cm-1": 777, "symmetry": "Bg", "relative_intensity": null, "raman_active": true, "kinetic_energy": "H 90%", "motion": "turns H₂O groups"}, {"frequency_cm-1": 830, "symmetry": "Bu (⊥ b)", "relative_intensity": 33, "raman_active": false, "kinetic_energy": "H 52%, O 37%"}, {"frequency_cm-1": 865, "symmetry": "Ag", "relative_intensity": null, "raman_active": true, "kinetic_energy": "O 63%, V 29%", "motion": "stretches V–O"}, {"frequency_cm-1": 873, "symmetry": "Au (∥ b)", "relative_intensity": 35, "raman_active": false, "kinetic_energy": "O 66%, V 25%", "motion": "stretches V–O"}, {"frequency_cm-1": 878, "symmetry": "Bg", "relative_intensity": null, "raman_active": true, "kinetic_energy": "H 82%, O 16%", "motion": "turns H₂O groups"}, {"frequency_cm-1": 891, "symmetry": "Bu (⊥ b)", "relative_intensity": 6, "raman_active": false, "kinetic_energy": "O 60%, H 27%", "motion": "stretches V–O"}, {"frequency_cm-1": 895, "symmetry": "Au (∥ b)", "relative_intensity": 6, "raman_active": false, "kinetic_energy": "H 55%, O 37%", "motion": "turns H₂O groups"}, {"frequency_cm-1": 897, "symmetry": "Ag", "relative_intensity": null, "raman_active": true, "kinetic_energy": "H 91%", "motion": "turns H₂O groups"}, {"frequency_cm-1": 901, "symmetry": "Bg", "relative_intensity": null, "raman_active": true, "kinetic_energy": "O 75%", "motion": "stretches V–O"}, {"frequency_cm-1": 909, "symmetry": "Bu (⊥ b)", "relative_intensity": 13, "raman_active": false, "kinetic_energy": "O 46%, H 37%, V 17%", "motion": "stretches V–O"}, {"frequency_cm-1": 921, "symmetry": "Bg", "relative_intensity": null, "raman_active": true, "kinetic_energy": "O 46%, H 37%, V 17%", "motion": "stretches V–O"}, {"frequency_cm-1": 929, "symmetry": "Au (∥ b)", "relative_intensity": 8, "raman_active": false, "kinetic_energy": "O 54%, H 35%", "motion": "stretches V–O"}, {"frequency_cm-1": 967, "symmetry": "Ag", "relative_intensity": null, "raman_active": true, "kinetic_energy": "O 77%, V 20%", "motion": "stretches V–O"}, {"frequency_cm-1": 984, "symmetry": "Bg", "relative_intensity": null, "raman_active": true, "kinetic_energy": "H 63%, O 27%", "motion": "turns H₂O groups"}, {"frequency_cm-1": 984, "symmetry": "Bu (⊥ b)", "relative_intensity": 2, "raman_active": false, "kinetic_energy": "H 74%, O 19%", "motion": "turns H₂O groups"}, {"frequency_cm-1": 986, "symmetry": "Ag", "relative_intensity": null, "raman_active": true, "kinetic_energy": "H 93%", "motion": "turns H₂O groups"}, {"frequency_cm-1": 1005, "symmetry": "Au (∥ b)", "relative_intensity": 0, "raman_active": false, "kinetic_energy": "H 92%", "motion": "turns H₂O groups"}, {"frequency_cm-1": 1594, "symmetry": "Bu (⊥ b)", "relative_intensity": 3, "raman_active": false, "kinetic_energy": "H 93%", "motion": "bends H₂O groups"}, {"frequency_cm-1": 1606, "symmetry": "Au (∥ b)", "relative_intensity": 0, "raman_active": false, "kinetic_energy": "H 93%", "motion": "bends H₂O groups"}, {"frequency_cm-1": 1607, "symmetry": "Ag", "relative_intensity": null, "raman_active": true, "kinetic_energy": "H 93%", "motion": "bends H₂O groups"}, {"frequency_cm-1": 1614, "symmetry": "Bg", "relative_intensity": null, "raman_active": true, "kinetic_energy": "H 93%", "motion": "bends H₂O groups"}, {"frequency_cm-1": 1688, "symmetry": "Ag", "relative_intensity": null, "raman_active": true, "kinetic_energy": "H 94%", "motion": "bends H₂O groups"}, {"frequency_cm-1": 1692, "symmetry": "Bu (⊥ b)", "relative_intensity": 4, "raman_active": false, "kinetic_energy": "H 94%", "motion": "bends H₂O groups"}, {"frequency_cm-1": 1694, "symmetry": "Au (∥ b)", "relative_intensity": 3, "raman_active": false, "kinetic_energy": "H 93%", "motion": "bends H₂O groups"}, {"frequency_cm-1": 1713, "symmetry": "Bg", "relative_intensity": null, "raman_active": true, "kinetic_energy": "H 93%", "motion": "bends H₂O groups"}, {"frequency_cm-1": 3349, "symmetry": "Bu (⊥ b)", "relative_intensity": 80, "raman_active": false, "kinetic_energy": "H 94%", "motion": "stretches O–H"}, {"frequency_cm-1": 3355, "symmetry": "Ag", "relative_intensity": null, "raman_active": true, "kinetic_energy": "H 93%", "motion": "stretches O–H"}, {"frequency_cm-1": 3360, "symmetry": "Bg", "relative_intensity": null, "raman_active": true, "kinetic_energy": "H 95%", "motion": "stretches O–H"}, {"frequency_cm-1": 3365, "symmetry": "Au (∥ b)", "relative_intensity": 0, "raman_active": false, "kinetic_energy": "H 95%", "motion": "stretches O–H"}, {"frequency_cm-1": 3436, "symmetry": "Bu (⊥ b)", "relative_intensity": 0, "raman_active": false, "kinetic_energy": "H 94%", "motion": "stretches O–H"}, {"frequency_cm-1": 3440, "symmetry": "Bg", "relative_intensity": null, "raman_active": true, "kinetic_energy": "H 95%", "motion": "stretches O–H"}, {"frequency_cm-1": 3441, "symmetry": "Ag", "relative_intensity": null, "raman_active": true, "kinetic_energy": "H 95%", "motion": "stretches O–H"}, {"frequency_cm-1": 3441, "symmetry": "Au (∥ b)", "relative_intensity": 100, "raman_active": false, "kinetic_energy": "H 95%", "motion": "stretches O–H"}, {"frequency_cm-1": 3517, "symmetry": "Bu (⊥ b)", "relative_intensity": 8, "raman_active": false, "kinetic_energy": "H 95%", "motion": "stretches O–H"}, {"frequency_cm-1": 3526, "symmetry": "Ag", "relative_intensity": null, "raman_active": true, "kinetic_energy": "H 95%", "motion": "stretches O–H"}, {"frequency_cm-1": 3529, "symmetry": "Bg", "relative_intensity": null, "raman_active": true, "kinetic_energy": "H 93%", "motion": "stretches O–H"}, {"frequency_cm-1": 3539, "symmetry": "Au (∥ b)", "relative_intensity": 3, "raman_active": false, "kinetic_energy": "H 93%", "motion": "stretches O–H"}, {"frequency_cm-1": 3627, "symmetry": "Bg", "relative_intensity": null, "raman_active": true, "kinetic_energy": "H 94%", "motion": "stretches O–H"}, {"frequency_cm-1": 3628, "symmetry": "Ag", "relative_intensity": null, "raman_active": true, "kinetic_energy": "H 94%", "motion": "stretches O–H"}, {"frequency_cm-1": 3629, "symmetry": "Bu (⊥ b)", "relative_intensity": 40, "raman_active": false, "kinetic_energy": "H 94%", "motion": "stretches O–H"}, {"frequency_cm-1": 3631, "symmetry": "Au (∥ b)", "relative_intensity": 21, "raman_active": false, "kinetic_energy": "H 94%", "motion": "stretches O–H"}]}, "ground_state": {"method": "r²SCAN+U", "program": "dft", "energy_above_hull_meV_per_atom": 15, "magnetic_order": "antiferromagnetic", "kind_of_order_is_decided_in_this_method": false}, "notes_on_the_results": {"notes": ["The second strongest line, at 3349 cm⁻¹, is 80% as strong as the strongest, so a small error could make them change places.", "The Born charges, as means over directions and each element's atoms, are 2.27 for Ni, 4.09 for V, −1.51 for O and 0.58 for H. A line's dipole needn't follow from the mean Born charges, since their principal values run from 1.48 to 3.12 for Ni, from 3.09 to 5.58 for V, from −4.38 to −0.36 for O and from 0.22 to 1.24 for H.", "The remaining notes are on the crystal's structure and ground state.", "The magnetic order is undecided, since the lowest states are too close to rank with confidence.", "The gap depends on the order: in r²SCAN+U and on the same k-points, another state, with a net moment of 2.0 μB per formula unit, has a gap that is 0.10 eV narrower."]}, "run_times": {"this_property": ["r²SCAN+U finite-difference Γ-point phonons with their ground state (42 atoms, 36 k-points, spin-polarised): 99 min on 16 vCPUs (Intel Xeon).", "r²SCAN+U single point with Berry-phase polarisation, 64 runs (42 atoms, 80 k-points, spin-polarised): 52 s to 3.1 min each on 16 vCPUs, summing to 96 min.", "HSE06 single point (42 atoms, 12 k-points, spin-polarised): 70 s on 16 vCPUs (Intel Xeon).", "HSE06 DFPT permittivity and Born charges with their ground state (42 atoms, 12 k-points, further k-points of its own for the field's response, spin-polarised): 12 min on 32 vCPUs (Intel Xeon).", "Together these used 59 vCPU-hours."]}}